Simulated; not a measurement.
{"reaction": "MoF2 → MoF + F", "what": "Loss of F from molybdenum difluoride as a radical, in the gas", "about": "Each species is calculated as one uncharged molecule in vacuum, in its lowest form found, whatever its form in a real solid, liquid or vapour. Molecules are chosen to fill series, and some have never been made.", "series": ["Loss of F from MF2 as a radical, in the gas", "Loss of X from MoX2 as a radical, in the gas", "Loss of F from MoFₙ as a radical, in the gas"], "method": {"program": "The DFT code, in Gaussian basis sets, with all electrons and scalar relativity (X2C).", "structures": "Shapes, conformers and spins were searched with the learned potential OrbMol-v2. The lowest few of each spin were then relaxed in PBE0-D3(BJ), which also gave the harmonic vibrations. That used x2c-TZVPPall on C and H, and the energies' basis on other atoms.", "energies": "Single points on those structures, each with a search for lower electronic states, in x2c-TZVPPall (quadruple zeta from K on) with added diffuse functions, and with no counterpoise correction. Open shells are unrestricted, and so is a singlet where that lowers it. Each species has the spin that is lowest in ωB97M-V, which is the main method. ωB97M(2) is a double hybrid. Its second-order term can fail badly for a partly filled d shell, above all in the first row.", "CCSD(T)": "On restricted Hartree–Fock orbitals, in x2c-TZVPPall, plus MP2's change on going to x2c-QZVPPall with added diffuse functions. Hf to Hg instead have cc-pwCVTZ-PP and cc-pwCVQZ-PP, with core potentials. The valence is correlated, with any shells just under it, and the rest is frozen. It isn't extrapolated to a complete basis.", "thermal_terms": "An ideal gas at 1 bar, of rigid rotors with PBE0-D3(BJ)'s unscaled harmonic vibrations. The entropy of modes under about 100 cm⁻¹ is damped by Grimme's formula. Only one conformer counts, so entropies and free energies of floppy molecules are rough. All the methods share these terms, and the spin–orbit shift.", "charges_and_bond_orders": "Intrinsic charges and spin populations come from the DFT code's own form of intrinsic atomic orbitals, and bond orders are Wiberg–Mayer indices in similar orbitals.", "spin_orbit_coupling": "Its shift is that of self-consistent two-component PBE0, in a triple-zeta basis with spin–orbit core potentials on heavy atoms. A light degenerate radical has its first-order lowering instead, and a free F, Cl or Br atom has its hydride's shift plus that lowering (an atom's from the DFT code's built-in PBE atom)."}, "check_against_measurements": "On 30 measured transition metals' bond enthalpies (nearly all to F, Cl or methyl, and none of them to Zr or Hf), ωB97M-V is off by a mean of 18 kJ/mol (4.8%), and passes the marks that were set beforehand. Its changes between like molecules are 23% off, and 47 of the 49 clear ones have the right sign. The other methods' mean errors are PBE0-D3(BJ) 3.7%, r²SCAN-D4 6.2%, ωB97M(2) 5.3%, CCSD(T) 3.8% on 25. CCSD(T)'s leaves out 1 case with a free Cu atom or opposed spins, withheld by a rule made after this check showed that such values can be far off.", "check_of_the_search": "Of 139 random reactions that were searched again, with 2.5 times the effort and other random starts, 0 of 263 species and 2 of 32 saddles came out over 4 kJ/mol lower. The largest fall in a barrier was 41 kJ/mol (13%). The reaction enthalpies moved by a mean of 0.1 kJ/mol (0.04%). That leaves out 1 whose repeat hadn't ended.", "products_less_reactants": {"enthalpy_at_298_K_kJ_per_mol": {"ωB97M-V": 510.1, "PBE0-D3(BJ)": 496.4, "r²SCAN-D4": 508.6, "ωB97M(2)": 514.0, "CCSD(T)": 506.9}, "agreement": "The 5 values agree on its sign. They span 18 kJ/mol, or 3% of ωB97M-V's.", "its_parts_kJ_per_mol": {"ωB97M-V electronic energy": 513.3, "spin–orbit shift": -1.5, "PBE0-D3(BJ) zero-point energy": -4.9, "heating to 298 K": 3.2}, "PBE0-D3(BJ)_entropy_at_298_K_J_per_mol_K": 114, "ωB97M-V_Gibbs_energy_at_1_bar_kJ_per_mol": {"298 K": 476, "500 K": 452, "700 K": 429}, "D3(BJ)_dispersion's_part_of_PBE0's_value_kJ_per_mol": 1.4}, "the_broken_bond_in_PBE0-D3(BJ)": {"ligand": "F", "distances_Å": {"Mo–F": 1.871}, "bond_order": 0.79, "relaxed_force_constant_N_per_m": 399, "ligand's_intrinsic_charge_e": -0.54, "ligand's_Bader_charge_e": -0.68, "electronic_energy_to_part_the_unrelaxed_fragments_kJ_per_mol": 500, "their_relaxation_afterwards_kJ_per_mol": {"the rest": 0, "the ligand": 0}}, "ceilings_on_the_rate": {"method": "A rough ceiling, as no path was searched: the equilibrium constant, times the rate at which the two products would rejoin if every collision of hard spheres 5 Å across did so, and at most kT/h. A barrier to rejoining, a change of spin or the need to line up makes the real rate lower, perhaps by powers of ten. It's the forward rate alone, in the high-pressure limit, so a small molecule at a reactor's pressure can be far slower, and a surface far faster. The rates aren't checked against measurements, and an error of 10 kJ/mol changes one 8-fold at 300 °C. The methods share their entropies, whose error can be tenfold too, and isn't in the spread.", "200 °C": {"log10_of_the_rate_per_s": {"ωB97M-V": -40.3, "PBE0-D3(BJ)": -38.8, "r²SCAN-D4": -40.2, "ωB97M(2)": -40.7, "CCSD(T)": -40.0}, "spread_across_methods_in_powers_of_ten": 1.9, "in_ωB97M-V": {"set_by": "the products' parting", "ΔH_kJ_per_mol": 511, "log10_of_the_prefactor_of_exp(−ΔH/RT)_per_s": 16.1}}, "300 °C": {"log10_of_the_rate_per_s": {"ωB97M-V": -30.5, "PBE0-D3(BJ)": -29.3, "r²SCAN-D4": -30.4, "ωB97M(2)": -30.9, "CCSD(T)": -30.2}, "spread_across_methods_in_powers_of_ten": 1.6, "in_ωB97M-V": {"set_by": "the products' parting", "ΔH_kJ_per_mol": 511, "log10_of_the_prefactor_of_exp(−ΔH/RT)_per_s": 16.1}}, "400 °C": {"log10_of_the_rate_per_s": {"ωB97M-V": -23.6, "PBE0-D3(BJ)": -22.5, "r²SCAN-D4": -23.5, "ωB97M(2)": -23.9, "CCSD(T)": -23.4}, "spread_across_methods_in_powers_of_ten": 1.4, "in_ωB97M-V": {"set_by": "the products' parting", "ΔH_kJ_per_mol": 512, "log10_of_the_prefactor_of_exp(−ΔH/RT)_per_s": 16.1}}}, "species": [{"species": "MoF2", "name": "molybdenum difluoride", "formula": "F2Mo", "spin": "quintet", "⟨S²⟩_in_ωB97M-V": 6.006, "spins_tried": ["singlet", "triplet", "quintet"], "electronic_energies_of_other_low_spins_over_this_one_kJ_per_mol": {"broken-symmetry triplet (a mixture of spins, with ⟨S²⟩ = 2.48 in ωB97M-V)": {"ωB97M-V": 63.2, "PBE0-D3(BJ)": 74.5, "r²SCAN-D4": 68.7, "ωB97M(2)": 65.4}}, "starts_relaxed": {"by the learned potential": 30, "by DFT, until clearly higher": 9}, "in_PBE0-D3(BJ)": {"bonds_to_the_centre": [{"ligand": "F", "count": 2, "distances_Å": {"Mo–F": 1.871}, "bond_order": 0.79, "relaxed_force_constant_N_per_m": 399, "ligand's_intrinsic_charge_e": -0.54}], "angles_degrees": {"F–Mo–F": [133]}, "centre's_charge_e": {"intrinsic": 1.07, "Bader": 1.36}, "centre's_intrinsic_spin_population": 3.9, "dipole_moment_D": 2.08, "highest_filled_level_eV": -6.57, "orbital_gap_eV": 3.93, "zero_point_energy_kJ_per_mol": 8.6, "entropy_at_298_K_J_per_mol_K": 292, "strongest_harmonic_infrared_bands_[cm⁻¹,km/mol]": [[136, 9], [638, 62], [671, 213]], "atoms_Å": "Mo 0.000 0.000 0.000; F -1.753 -0.259 0.599; F 1.129 -0.985 -1.120"}}, {"species": "MoF", "name": "molybdenum monofluoride", "formula": "FMo", "spin": "sextet", "⟨S²⟩_in_ωB97M-V": 8.755, "spins_tried": ["doublet", "quartet", "sextet"], "starts_relaxed": {"by the learned potential": 30, "by DFT, until clearly higher": 3}, "in_PBE0-D3(BJ)": {"bonds_to_the_centre": [{"ligand": "F", "count": 1, "distances_Å": {"Mo–F": 1.891}, "bond_order": 0.79, "relaxed_force_constant_N_per_m": 363, "ligand's_intrinsic_charge_e": -0.57}], "centre's_charge_e": {"intrinsic": 0.57, "Bader": 0.7}, "centre's_intrinsic_spin_population": 4.92, "dipole_moment_D": 3.45, "highest_filled_level_eV": -5.86, "orbital_gap_eV": 3.68, "zero_point_energy_kJ_per_mol": 3.7, "entropy_at_298_K_J_per_mol_K": 247, "strongest_harmonic_infrared_bands_[cm⁻¹,km/mol]": [[623, 166]], "atoms_Å": "Mo 0.000 0.000 0.000; F -1.870 -0.071 -0.273"}}, {"species": "F", "name": "fluorine atom", "formula": "F", "smiles": "[F]", "spin": "doublet", "⟨S²⟩_in_ωB97M-V": 0.752}], "run_times": ["search over shapes, conformers and spins, with the learned potential OrbMol-v2, 2 runs (2 to 3 atoms): 9 to 13 s each on 4 vCPUs (AMD EPYC, Intel Xeon).", "PBE0-D3(BJ) relaxations and vibrations, in the DFT code, 3 runs (1 to 3 atoms): 4 to 511 s each on 4 vCPUs (AMD EPYC).", "single points in four functionals, with PBE0's charges and bond orders, in the DFT code, 4 runs (1 to 3 atoms): 3 to 63 s each on 4 vCPUs (AMD EPYC).", "PBE0 single points without and with spin–orbit coupling, in the DFT code, 3 runs (2 to 3 atoms): 3 to 10 s each on 4 vCPUs (AMD EPYC).", "CCSD(T) in a triple-zeta basis, and MP2 in a quadruple-zeta one, in the DFT code, 3 runs (1 to 3 atoms): 4 to 29 s each on 4 vCPUs (AMD EPYC).", "PBE0-D3(BJ) single points of the two unrelaxed fragments, in the DFT code (2 atoms): 4 s on 4 vCPUs (AMD EPYC)."]}